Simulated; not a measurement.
{"formula": "RhO(OH)", "space_group": "Pmn2_1", "property": "relaxed structure and formation energy", "method": {"name": "r²SCAN", "program": "dft", "known_error": "On oxides and halides in our tests, it missed measured formation enthalpies by 0.07 eV per atom and volumes by 1% on average. Its competing phases and elements may have used any of our builds. Put on one zero, their energies agreed within 0.13 meV per atom in nine of ten, but about one magnetic run in fifty ended in another state."}, "notes": ["A learned potential took the relaxation's first steps, and DFT finished it. No distortion of lower symmetry was looked for, except any that an order of spins or orbitals brings, so the crystal may be unstable against one.", "The hull is built from a list of measured and predicted phases of these elements, in the same method. Most of those were relaxed by a learned potential and then loosely by DFT, which in a few left the potential's cell as it was.", "In our tests the cohesive energies of 22 transition metals missed by 0.4 eV per atom on average, and a compound carries its elements' errors in proportion.", "The formation energy leaves out zero-point energy, which matters with so much hydrogen.", "A label such as O1 counts that element's sites, in the structure's order.", "The formation energy is relative to fcc Rh, O₂ molecules and H₂ molecules.", "In our tests on compounds of Rh, Ir, Pd, Pt or Au with oxygen or a halogen, the gap in r²SCAN was typically 30 to 50% narrower than HSE06's, which may itself be too wide."], "values": {"formation_energy_eV_per_atom": -1.021, "energy_above_hull_meV_per_atom": 0, "cohesive_energy_eV_per_atom": 4.39, "band_gap_eV": 1.37, "gap_is_direct": false, "least_direct_gap_eV": 1.66, "density_g_per_cm3": 6.83, "volume_Å3_per_atom": 8.26, "magnetic_order": "none", "dimensions_of_bonding": 3, "is_polar": true, "nearest_neighbours_Å": {"O–H": 1.05, "Rh–O": 2.02}, "neighbours": {"Rh": "6 O at 2.02 to 2.08 Å [RhO₆ octahedron, angles 82 to 100°]", "O1": "1 H at 1.05 Å and 3 Rh (2 at 2.06 and 1 at 2.08 Å)", "O2": "1 H at 1.40 Å and 3 Rh (1 at 2.02 and 2 at 2.03 Å)", "H": "2 O at 1.05 and 1.40 Å (179° apart)"}, "shortest_distances_of_other_pairs_Å": {"Rh–Rh": 3.1}, "lowest_mixture_of_other_formulas": [{"formula": "Rh(OH)3", "space_group": "P2_12_12_1", "share_of_atoms": 0.583, "formation_energy_eV_per_atom": -1.027, "structure_is_by_analogy": true}, {"formula": "Rh2O3", "space_group": "Pbcn", "share_of_atoms": 0.417, "formation_energy_eV_per_atom": -0.894, "structure_is_from": "the Materials Project"}], "energy_above_that_mixture_meV_per_atom": -49}, "structure": {"cell": {"a": 3.095, "b": 4.938, "c": 4.323}, "sites": [["Rh", "2a", 0, 0.2416, 0], ["O", "2a", 0, 0.6102, 0.2333], ["O", "2a", 0, 0.8894, 0.7632], ["H", "2a", 0, 0.7312, 0.0327]], "relaxed_in": "r²SCAN", "before_relaxation": {"source": "a calculated one from the Alexandria database", "space_group": "Pmn2_1", "cell": {"a": 3.139, "b": 5, "c": 4.365}, "sites": [["Rh", "2a", 0, 0.2425, 0], ["O", "2a", 0, 0.6122, 0.232], ["O", "2a", 0, 0.8866, 0.7666], ["H", "2a", 0, 0.7345, 0.0267]]}}, "notes_on_the_results": {"notes": ["Through its 6 O, Rh shares edges with 2 Rh, and corners with 8 Rh (Rh–O–Rh 124 to 126°).", "Another structure of this formula, one built by analogy with a form of CoO₂H, in space group R-3m, lies 52 meV per atom above the crystal.", "The relaxed crystal is itself among the listed phases, one from Alexandria.", "No moments survive from a start with parallel spins.", "The band gap is indirect, from a point near k = (0.44, 0.22, 0) to a point near k = (0, 0.17, 0). The least direct gap lies at a point near k = (0.44, 0.33, 0.1). Here k is in the reciprocal axes of the conventional cell."]}, "run_times": {"relaxation_and_ground_state": ["The learned potential PET-MAD, first guess at the structure, which DFT may not use (8 atoms): 18 s on 4 vCPUs (Intel Xeon).", "r²SCAN single point, 2 runs (8 atoms): 5 s (144 k-points, spin-polarised) and 6 s (560 k-points) on 4 vCPUs (AMD EPYC).", "r²SCAN relaxation (8 atoms, 144 k-points, 6 steps): 5 s on 4 vCPUs (AMD EPYC).", "r²SCAN single point with band energies, 3 runs (8 atoms, 144 k-points): from 5 s (bands at 170 k-points) to 6 s (bands at 15 k-points) on 4 vCPUs (AMD EPYC), summing to 16 s.", "Together these used 3.3 vCPU-minutes."]}}